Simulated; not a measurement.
{"formula": "Sc4As3Se", "space_group": "Cmmm", "property": "Bader charges", "method": {"name": "r²SCAN, with Bader's analysis of the density", "program": "our DFT code", "known_error": "In our tests on over 100 crystals, our DFT code's and VASP's mean charges of an element differed by 0.01 e in the median, and by about 0.3 e at most, in perchlorates, where our DFT code's match a calculation with all the electrons."}, "notes": ["A Bader charge is not an oxidation state: in a salt it's usually smaller, and in an alloy it also counts how the atoms share the space.", "Our own script averages the atoms' charges, and gives any maximum of the density on a bond between two like atoms of a non-metal or metalloid to those atoms.", "Electrons between the atoms, as in an electride, count as an atom's unless the density has a maximum there."], "structure": {"cell": {"a": 7.749, "b": 10.932, "c": 3.865}, "sites": [["Sc", "4g", 0.2578, 0, 0], ["Sc", "4j", 0, 0.2533, 0.5], ["As", "2c", 0.5, 0, 0.5], ["As", "4e", 0.25, 0.25, 0], ["Se", "2d", 0, 0, 0.5]], "relaxed_in": "r²SCAN", "starting_structure": "a calculated one from the Alexandria database"}, "values": {"mean_charges_e": {"Sc": 1.67, "As": -1.75, "Se": -1.43}, "mean_basin_volumes_Å3": {"Sc": 11.1, "As": 30.0, "Se": 29.3}}, "ground_state": {"method": "r²SCAN", "program": "our DFT code", "energy_above_hull_meV_per_atom": 1, "magnetic_order": "none"}, "run_times": {"this_property": ["Our DFT code, r²SCAN single point with Bader charges (8 atoms, 600 k-points): 22 s on 4 vCPUs (AMD EPYC)."]}}